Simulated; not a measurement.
{"material": "amorphous Ga₀.₇Ta₀.₃O₁.₅₄N₀.₁₇ on SiGe", "family": "amorphous insulators on silicon, germanium and other cubic channels", "design": {"channel": "SiGe", "host": "Ga", "guest": "Ta", "share": 0.3, "nitrogen": 0.1}, "what": "one periodic stack of amorphous Ga₀.₇Ta₀.₃O₁.₅₄N₀.₁₇ and SiGe(001), with two interfaces", "formula": "Ga35Ta15Ge44N10O91Si44", "method": "A stack is periodic, with two abrupt interfaces on SiGe(001), and has no native oxide, interlayer, hydrogen or fixed charge. The insulator has just enough extra anions to take the electrons of the faces' cut bonds. The channel is an unstrained, ordered cell of eight atoms, and not a random alloy. The insulator was melted and quenched between the faces by the learned potential PET-MAD, with every mass set to 25 u, under restraints that keep the channel whole, its back bonds free of anions, the anions apart and the film unpolarised. Then r²SCAN relaxed it for up to about eight steps at one k-point, with the channel's inner planes held, and lined up the two sides by the potentials at their atoms. The insulator's edges are medians over 6 cells of the glass alone, which PET-MAD quenched and r²SCAN relaxed. They are from PBE0 with 1/ε∞ of exact exchange, in one snapshot of PET-MAD's zero-point and 300 K vibrations. The channel's edges are HSE06's at r²SCAN's lattice, with the valence edge raised as spin–orbit coupling raises r²SCAN's. The code is our DFT code, but for the channel's lattice and spin–orbit shift and the glass's ε∞, which are VASP's.", "check_against_measurements": {"summary": "This method failed its check, against internal photoemission from one group on 12 channels and photoemission from seven groups on silicon. Between channels, a change in the insulator's conduction edge over the channel's valence edge was 0.68 eV off (root mean square), where 0.5 was allowed and predicting no change gives 0.70. A change of insulator was 0.69 eV off for electrons, against 0.64, and 0.87 for holes, against 0.92. Without silica, both were about twice as far off as predicting no change. Against internal photoemission, the conduction edges of insulators other than silica lay 0.5 eV too low on silicon, on average, and 0.5 eV too high on germanium. Barriers for holes were 0.7 eV too high on average, and Al₂O₃'s and HfO₂'s on silicon 0.9 to 2.3 eV too high. Nine of the alloy channels weren't compared, SiGe among them. The channel's gap, which the barrier for electrons subtracts, is unchecked, as are the density, the permittivity and the bonds.", "properties": {}}, "caveats": ["The potential feels no long-range field, and it sets where the ions near the interface end up, and so the interface's dipole. Melting eight pairs again in r²SCAN moved their mean barriers by up to 0.7 eV, and the standard errors leave that out.", "A stack has a gap if r²SCAN gives it over 0.3 eV at its one k-point. The others are averaged in, and the mean is unsound if they are the majority.", "By our own rule, a cell is partly crystallised if its cations' strongest Bragg peak is over half a perfect crystal's. Glassy ones have 0.15 to 0.4 of it, and some lie between.", "The hybrid's gaps of these glasses can miss those of real films by about 2 eV either way. Silica's is 9.9 eV against a measured 8.9 (Afanas'ev and Stesmans, 2000)."], "this_stack": {"electron_barrier_ev": 0.674, "hole_barrier_ev": 3.421, "r2scan_gap_at_one_k_point_ev": 0.96}, "mean_of_all_stacks": {"electron_barrier_ev": 0.481, "hole_barrier_ev": 3.615, "percent_with_a_gap": 60.0}, "partly_crystallised": false, "strongest_bragg_peak_of_the_cations": 0.182, "mean_atom_of_the_channel_faces": {"bonds_to_insulator_anions": 2.0, "bonds_to_insulator_cations": 0.0, "bonds_along_the_face": 0.0, "share_with_under_four_bonds": 0.0}, "largest_force_left_ev_angstrom": 0.313, "quench_ps": 14.1, "structure_from_learned_potential": {"lattice_angstrom": [[11.106, 0.0, 0.0], [0.0, 11.106, 0.0], [0.0, 0.0, 32.513]], "sites_fractional": [["Si", 0.044, 0.0137, 0.4256], ["Ge", 0.236, 0.223, 0.4223], ["Si", 0.9918, 0.4891, 0.4248], ["Ge", 0.2742, 0.7669, 0.4287], ["Si", 0.4833, 0.9776, 0.4283], ["Ge", 0.7863, 0.2798, 0.4328], ["Si", 0.5374, 0.5217, 0.4357], ["Ge", 0.7434, 0.743, 0.4293], ["Si", 0.1209, 0.372, 0.3834], ["Ge", 0.3847, 0.1152, 0.3825], ["Si", 0.1366, 0.8773, 0.3816], ["Ge", 0.3916, 0.617, 0.3889], ["Si", 0.6277, 0.3773, 0.3897], ["Ge", 0.8889, 0.1249, 0.3889], ["Si", 0.6218, 0.8741, 0.3854], ["Ge", 0.8824, 0.6283, 0.3842], ["Si", 0.0019, 0.248, 0.3415], ["Ge", 0.2538, 0.002, 0.3388], ["Si", 0.0064, 0.7523, 0.3421], ["Ge", 0.2514, 0.502, 0.3441], ["Si", 0.5077, 0.2523, 0.3442], ["Ge", 0.7499, 0.0037, 0.3447], ["Si", 0.5031, 0.7487, 0.3426], ["Ge", 0.7468, 0.5022, 0.3432], ["Si", 0.1223, 0.125, 0.2989], ["Ge", 0.3778, 0.375, 0.2989], ["Si", 0.1223, 0.625, 0.2989], ["Ge", 0.3778, 0.875, 0.2989], ["Si", 0.6223, 0.125, 0.2989], ["Ge", 0.8778, 0.375, 0.2989], ["Si", 0.6223, 0.625, 0.2989], ["Ge", 0.8778, 0.875, 0.2989], ["Si", 0.0027, 0.0, 0.2562], ["Ge", 0.2472, 0.25, 0.2562], ["Si", 0.0027, 0.5, 0.2562], ["Ge", 0.2472, 0.75, 0.2562], ["Si", 0.5027, 0.0, 0.2562], ["Ge", 0.7472, 0.25, 0.2562], ["Si", 0.5027, 0.5, 0.2562], ["Ge", 0.7472, 0.75, 0.2562], ["Si", 0.1223, 0.375, 0.2135], ["Ge", 0.3778, 0.125, 0.2135], ["Si", 0.1223, 0.875, 0.2135], ["Ge", 0.3778, 0.625, 0.2135], ["Si", 0.6223, 0.375, 0.2135], ["Ge", 0.8778, 0.125, 0.2135], ["Si", 0.6223, 0.875, 0.2135], ["Ge", 0.8778, 0.625, 0.2135], ["Si", 0.0027, 0.25, 0.1708], ["Ge", 0.2472, 0.0, 0.1708], ["Si", 0.0027, 0.75, 0.1708], ["Ge", 0.2472, 0.5, 0.1708], ["Si", 0.5027, 0.25, 0.1708], ["Ge", 0.7472, 0.0, 0.1708], ["Si", 0.5027, 0.75, 0.1708], ["Ge", 0.7472, 0.5, 0.1708], ["Si", 0.1223, 0.125, 0.1281], ["Ge", 0.3778, 0.375, 0.1281], ["Si", 0.1223, 0.625, 0.1281], ["Ge", 0.3778, 0.875, 0.1281], ["Si", 0.6223, 0.125, 0.1281], ["Ge", 0.8778, 0.375, 0.1281], ["Si", 0.6223, 0.625, 0.1281], ["Ge", 0.8778, 0.875, 0.1281], ["Si", 0.0011, 0.0062, 0.0848], ["Ge", 0.2484, 0.25, 0.0817], ["Si", 0.0034, 0.5053, 0.0847], ["Ge", 0.2425, 0.7519, 0.0847], ["Si", 0.4989, 0.0084, 0.0843], ["Ge", 0.7438, 0.2497, 0.0831], ["Si", 0.5027, 0.5037, 0.0849], ["Ge", 0.7456, 0.7479, 0.0856], ["Si", 0.1261, 0.3885, 0.0403], ["Ge", 0.3842, 0.1318, 0.0356], ["Si", 0.1204, 0.883, 0.0423], ["Ge", 0.3835, 0.6365, 0.0435], ["Si", 0.6191, 0.3812, 0.0406], ["Ge", 0.8781, 0.1273, 0.0395], ["Si", 0.6202, 0.8777, 0.0456], ["Ge", 0.8812, 0.6327, 0.0422], ["Si", 0.985, 0.2793, 0.0016], ["Ge", 0.2703, 0.9754, 0.9953], ["Si", 0.9773, 0.7831, 0.0007], ["Ge", 0.2746, 0.5051, 0.996], ["Si", 0.4825, 0.2891, 0.9931], ["Ge", 0.7572, 0.9767, 0.9992], ["Si", 0.4897, 0.7751, 0.0011], ["Ge", 0.7722, 0.4866, 0.9995], ["O", 0.5616, 0.6985, 0.9678], ["O", 0.2434, 0.1403, 0.7491], ["Ga", 0.4896, 0.6891, 0.8311], ["O", 0.2091, 0.019, 0.852], ["Ga", 0.5321, 0.5305, 0.7564], ["O", 0.3719, 0.9506, 0.5349], ["O", 0.9735, 0.2521, 0.5508], ["Ta", 0.902, 0.9181, 0.7219], ["O", 0.1976, 0.2429, 0.532], ["O", 0.9015, 0.0146, 0.7989], ["O", 0.3749, 0.7443, 0.7854], ["O", 0.7291, 0.2359, 0.5715], ["Ga", 0.2302, 0.6853, 0.835], ["O", 0.1752, 0.4426, 0.7187], ["O", 0.1026, 0.5458, 0.5441], ["O", 0.0725, 0.156, 0.807], ["O", 0.514, 0.9356, 0.6117], ["O", 0.6711, 0.7365, 0.572], ["Ga", 0.3625, 0.7947, 0.5226], ["N", 0.2437, 0.7657, 0.888], ["Ga", 0.9975, 0.2638, 0.6076], ["O", 0.0666, 0.7683, 0.6172], ["O", 0.6415, 0.9511, 0.5434], ["O", 0.7379, 0.6459, 0.7255], ["N", 0.7725, 0.6708, 0.8885], ["O", 0.5321, 0.6127, 0.6319], ["Ga", 0.4544, 0.2313, 0.6675], ["Ga", 0.3754, 0.4336, 0.8259], ["O", 0.4108, 0.9335, 0.7309], ["Ta", 0.2336, 0.1817, 0.82], ["O", 0.0164, 0.5851, 0.8925], ["Ta", 0.1983, 0.4204, 0.6631], ["O", 0.4944, 0.6527, 0.7148], ["N", 0.3585, 0.5802, 0.8495], ["O", 0.5145, 0.2032, 0.7229], ["N", 0.013, 0.0564, 0.7237], ["O", 0.9575, 0.3564, 0.8858], ["Ga", 0.2115, 0.4879, 0.7694], ["O", 0.2355, 0.3491, 0.8057], ["Ta", 0.0145, 0.9567, 0.6168], ["Ga", 0.4995, 0.0639, 0.8459], ["O", 0.4842, 0.4778, 0.4791], ["O", 0.7437, 0.241, 0.4833], ["O", 0.0715, 0.5724, 0.4544], ["Ga", 0.1291, 0.6762, 0.92], ["O", 0.1143, 0.8729, 0.7963], ["Ga", 0.8107, 0.8218, 0.8711], ["O", 0.747, 0.9682, 0.8599], ["N", 0.7698, 0.8056, 0.4807], ["Ga", 0.1775, 0.4071, 0.5533], ["O", 0.0568, 0.72, 0.9665], ["O", 0.5411, 0.0414, 0.4679], ["O", 0.863, 0.5483, 0.8183], ["Ga", 0.8276, 0.1943, 0.5278], ["Ga", 0.3539, 0.2794, 0.5123], ["O", 0.997, 0.7638, 0.5258], ["Ta", 0.0395, 0.9706, 0.8355], ["O", 0.261, 0.5753, 0.9441], ["O", 0.5161, 0.7255, 0.8868], ["O", 0.1214, 0.2528, 0.6726], ["Ga", 0.2832, 0.9329, 0.899], ["Ta", 0.0524, 0.2323, 0.9015], ["O", 0.361, 0.6707, 0.5648], ["O", 0.7263, 0.4045, 0.878], ["O", 0.8606, 0.5831, 0.5869], ["Ga", 0.3971, 0.9583, 0.6487], ["O", 0.3361, 0.2823, 0.4584], ["O", 0.5522, 0.9367, 0.8127], ["O", 0.6682, 0.139, 0.7859], ["O", 0.2536, 0.5836, 0.644], ["N", 0.133, 0.6104, 0.7965], ["O", 0.1301, 0.1159, 0.4492], ["Ga", 0.406, 0.0954, 0.7447], ["O", 0.0313, 0.5448, 0.663], ["Ta", 0.3622, 0.7741, 0.7282], ["Ta", 0.7133, 0.9798, 0.8023], ["O", 0.3826, 0.8799, 0.4438], ["Ta", 0.5786, 0.3443, 0.8953], ["Ga", 0.7408, 0.2164, 0.6322], ["Ga", 0.9548, 0.1523, 0.7665], ["Ga", 0.8952, 0.5031, 0.6365], ["Ga", 0.5775, 0.3039, 0.571], ["O", 0.8982, 0.3944, 0.4459], ["O", 0.7455, 0.9448, 0.7415], ["N", 0.6094, 0.6176, 0.7985], ["Ga", 0.4564, 0.5507, 0.53], ["O", 0.7771, 0.8011, 0.8087], ["O", 0.2167, 0.0025, 0.9451], ["O", 0.2421, 0.7358, 0.4852], ["N", 0.1941, 0.7453, 0.7143], ["O", 0.7472, 0.526, 0.9483], ["O", 0.8723, 0.8711, 0.9827], ["O", 0.5172, 0.4982, 0.9139], ["Ga", 0.0954, 0.7373, 0.7622], ["O", 0.9892, 0.093, 0.8816], ["O", 0.5714, 0.268, 0.6283], ["O", 0.8525, 0.2747, 0.7613], ["O", 0.4704, 0.3289, 0.8508], ["N", 0.3459, 0.0994, 0.6709], ["O", 0.5874, 0.4731, 0.5614], ["O", 0.6372, 0.4146, 0.7392], ["Ga", 0.636, 0.6354, 0.922], ["Ga", 0.6466, 0.789, 0.5174], ["O", 0.0511, 0.2289, 0.9597], ["Ga", 0.9063, 0.8893, 0.4986], ["O", 0.4824, 0.2016, 0.5384], ["O", 0.6029, 0.1622, 0.8761], ["O", 0.3525, 0.3629, 0.6628], ["Ga", 0.6804, 0.5819, 0.5915], ["O", 0.3874, 0.8653, 0.9818], ["O", 0.9209, 0.0543, 0.5147], ["Ta", 0.7708, 0.6524, 0.7838], ["Ta", 0.8647, 0.5253, 0.8775], ["O", 0.9371, 0.7662, 0.7469], ["O", 0.3864, 0.4711, 0.7694], ["O", 0.5032, 0.7127, 0.5068], ["O", 0.7386, 0.2086, 0.6896], ["Ga", 0.5059, 0.0363, 0.5229], ["O", 0.3456, 0.4215, 0.5439], ["O", 0.6454, 0.6178, 0.4422], ["O", 0.1008, 0.0025, 0.5697], ["O", 0.8799, 0.3702, 0.9877], ["O", 0.8692, 0.8742, 0.5884], ["O", 0.8702, 0.3405, 0.6323], ["O", 0.4367, 0.0077, 0.8957], ["O", 0.7352, 0.5462, 0.6491], ["O", 0.396, 0.1253, 0.8054], ["O", 0.3728, 0.7982, 0.6602], ["O", 0.6769, 0.9952, 0.9529], ["N", 0.5468, 0.2478, 0.9479], ["Ta", 0.6385, 0.6629, 0.6773], ["Ga", 0.0752, 0.1247, 0.5318], ["O", 0.3717, 0.3816, 0.984], ["O", 0.9563, 0.1129, 0.6251], ["O", 0.1431, 0.9747, 0.6573], ["Ga", 0.9478, 0.7217, 0.5778], ["Ga", 0.1261, 0.6885, 0.6632], ["Ta", 0.6792, 0.9092, 0.6023], ["Ga", 0.5686, 0.0882, 0.9273], ["Ta", 0.1669, 0.1075, 0.6948], ["Ga", 0.3804, 0.6715, 0.6208], ["O", 0.9744, 0.8502, 0.8673], ["O", 0.726, 0.0506, 0.6243], ["O", 0.0071, 0.9047, 0.4553], ["O", 0.2058, 0.2434, 0.8754], ["Ga", 0.3842, 0.6238, 0.9053], ["O", 0.1287, 0.3689, 0.6072], ["O", 0.6784, 0.807, 0.6552], ["Ga", 0.1017, 0.6509, 0.5019], ["Ta", 0.6922, 0.2554, 0.7406], ["O", 0.9115, 0.8906, 0.6674]]}, "structure_after_r2scan": {"lattice_angstrom": [[11.106, 0.0, 0.0], [0.0, 11.106, 0.0], [0.0, 0.0, 32.513]], "sites_fractional": [["Si", 0.0382, 0.009, 0.4257], ["Ge", 0.2287, 0.2199, 0.4215], ["Si", 0.9917, 0.4822, 0.4243], ["Ge", 0.2715, 0.7674, 0.429], ["Si", 0.4796, 0.9757, 0.4296], ["Ge", 0.7833, 0.2774, 0.4317], ["Si", 0.5329, 0.5191, 0.434], ["Ge", 0.7359, 0.7404, 0.4298], ["Si", 0.1182, 0.3679, 0.3823], ["Ge", 0.3824, 0.1152, 0.3835], ["Si", 0.1335, 0.8749, 0.3819], ["Ge", 0.3867, 0.6174, 0.3895], ["Si", 0.6263, 0.3746, 0.3897], ["Ge", 0.8845, 0.1221, 0.3893], ["Si", 0.618, 0.8717, 0.3864], ["Ge", 0.882, 0.6295, 0.3864], ["Si", 0.9985, 0.2443, 0.341], ["Ge", 0.2528, 0.9995, 0.3391], ["Si", 0.0041, 0.7505, 0.342], ["Ge", 0.2496, 0.5, 0.3437], ["Si", 0.5059, 0.2511, 0.3437], ["Ge", 0.747, 0.0008, 0.3445], ["Si", 0.5001, 0.7479, 0.3426], ["Ge", 0.7469, 0.5022, 0.3437], ["Si", 0.1223, 0.125, 0.2989], ["Ge", 0.3778, 0.375, 0.2989], ["Si", 0.1223, 0.625, 0.2989], ["Ge", 0.3778, 0.875, 0.2989], ["Si", 0.6223, 0.125, 0.2989], ["Ge", 0.8778, 0.375, 0.2989], ["Si", 0.6223, 0.625, 0.2989], ["Ge", 0.8778, 0.875, 0.2989], ["Si", 0.0027, 0.0, 0.2562], ["Ge", 0.2472, 0.25, 0.2562], ["Si", 0.0027, 0.5, 0.2562], ["Ge", 0.2472, 0.75, 0.2562], ["Si", 0.5027, 0.0, 0.2562], ["Ge", 0.7472, 0.25, 0.2562], ["Si", 0.5027, 0.5, 0.2562], ["Ge", 0.7472, 0.75, 0.2562], ["Si", 0.1223, 0.375, 0.2135], ["Ge", 0.3778, 0.125, 0.2135], ["Si", 0.1223, 0.875, 0.2135], ["Ge", 0.3778, 0.625, 0.2135], ["Si", 0.6223, 0.375, 0.2135], ["Ge", 0.8778, 0.125, 0.2135], ["Si", 0.6223, 0.875, 0.2135], ["Ge", 0.8778, 0.625, 0.2135], ["Si", 0.0027, 0.25, 0.1708], ["Ge", 0.2472, 0.0, 0.1708], ["Si", 0.0027, 0.75, 0.1708], ["Ge", 0.2472, 0.5, 0.1708], ["Si", 0.5027, 0.25, 0.1708], ["Ge", 0.7472, 0.0, 0.1708], ["Si", 0.5027, 0.75, 0.1708], ["Ge", 0.7472, 0.5, 0.1708], ["Si", 0.1223, 0.125, 0.1281], ["Ge", 0.3778, 0.375, 0.1281], ["Si", 0.1223, 0.625, 0.1281], ["Ge", 0.3778, 0.875, 0.1281], ["Si", 0.6223, 0.125, 0.1281], ["Ge", 0.8778, 0.375, 0.1281], ["Si", 0.6223, 0.625, 0.1281], ["Ge", 0.8778, 0.875, 0.1281], ["Si", 0.9994, 0.007, 0.0851], ["Ge", 0.2475, 0.2485, 0.0827], ["Si", 0.0003, 0.5056, 0.0851], ["Ge", 0.2429, 0.7507, 0.0851], ["Si", 0.4991, 0.006, 0.0843], ["Ge", 0.7409, 0.2516, 0.083], ["Si", 0.5026, 0.5024, 0.0841], ["Ge", 0.7433, 0.7484, 0.086], ["Si", 0.1189, 0.3818, 0.0418], ["Ge", 0.3786, 0.1255, 0.0362], ["Si", 0.1175, 0.8805, 0.0434], ["Ge", 0.3791, 0.6314, 0.0423], ["Si", 0.6154, 0.3785, 0.0377], ["Ge", 0.8695, 0.1239, 0.0398], ["Si", 0.6154, 0.8726, 0.0447], ["Ge", 0.874, 0.6296, 0.0422], ["Si", 0.976, 0.2754, 0.0037], ["Ge", 0.2667, 0.9669, 0.996], ["Si", 0.9713, 0.7821, 0.0038], ["Ge", 0.2657, 0.4928, 0.9986], ["Si", 0.4724, 0.2793, 0.994], ["Ge", 0.7505, 0.9716, 0.9984], ["Si", 0.4874, 0.7678, 0.9997], ["Ge", 0.7709, 0.4851, 0.9962], ["O", 0.5642, 0.694, 0.9662], ["O", 0.2305, 0.0965, 0.7361], ["Ga", 0.449, 0.6722, 0.8313], ["O", 0.1904, 0.0073, 0.8533], ["Ga", 0.516, 0.5083, 0.7583], ["O", 0.3726, 0.9431, 0.541], ["O", 0.9616, 0.2357, 0.554], ["Ta", 0.8858, 0.9083, 0.7083], ["O", 0.1804, 0.2431, 0.5299], ["O", 0.8836, 0.0186, 0.8028], ["O", 0.3728, 0.7396, 0.783], ["O", 0.7176, 0.2574, 0.568], ["Ga", 0.1837, 0.6678, 0.8396], ["O", 0.1675, 0.446, 0.718], ["O", 0.0836, 0.5489, 0.5472], ["O", 0.0698, 0.139, 0.8027], ["O", 0.5651, 0.9425, 0.6322], ["O", 0.6619, 0.7413, 0.5742], ["Ga", 0.3595, 0.7909, 0.5245], ["N", 0.2089, 0.7577, 0.8883], ["Ga", 0.0016, 0.2464, 0.609], ["O", 0.0595, 0.7468, 0.6147], ["O", 0.634, 0.95, 0.5487], ["O", 0.7252, 0.6269, 0.743], ["N", 0.7349, 0.6537, 0.8756], ["O", 0.5538, 0.5958, 0.6358], ["Ga", 0.437, 0.2128, 0.6631], ["Ga", 0.3509, 0.4203, 0.8265], ["O", 0.4165, 0.9228, 0.7215], ["Ta", 0.2179, 0.1724, 0.8253], ["O", 0.9914, 0.5792, 0.897], ["Ta", 0.1951, 0.4079, 0.6638], ["O", 0.4944, 0.6283, 0.7164], ["N", 0.3178, 0.5642, 0.851], ["O", 0.4956, 0.1779, 0.7185], ["N", 0.9948, 0.0362, 0.7184], ["O", 0.943, 0.3451, 0.8922], ["Ga", 0.1911, 0.4815, 0.77], ["O", 0.2107, 0.3354, 0.8056], ["Ta", 0.0201, 0.9289, 0.6114], ["Ga", 0.4843, 0.0431, 0.8437], ["O", 0.4754, 0.4772, 0.4774], ["O", 0.7387, 0.2365, 0.4818], ["O", 0.0806, 0.5522, 0.4555], ["Ga", 0.1114, 0.666, 0.9239], ["O", 0.0856, 0.864, 0.7949], ["Ga", 0.7899, 0.8097, 0.8694], ["O", 0.718, 0.9513, 0.8574], ["N", 0.7593, 0.8068, 0.4813], ["Ga", 0.1634, 0.4067, 0.554], ["O", 0.0513, 0.7107, 0.9713], ["O", 0.5364, 0.0331, 0.4708], ["O", 0.8445, 0.5079, 0.8261], ["Ga", 0.8155, 0.1899, 0.5279], ["Ga", 0.3375, 0.2783, 0.5115], ["O", 0.9869, 0.7458, 0.522], ["Ta", 0.0205, 0.9605, 0.836], ["O", 0.2436, 0.5604, 0.9456], ["O", 0.4798, 0.7091, 0.887], ["O", 0.1291, 0.2493, 0.6761], ["Ga", 0.2655, 0.9173, 0.9], ["Ta", 0.037, 0.2176, 0.9063], ["O", 0.3678, 0.6639, 0.5667], ["O", 0.7064, 0.378, 0.8827], ["O", 0.8388, 0.5703, 0.5931], ["Ga", 0.4156, 0.9432, 0.6555], ["O", 0.3303, 0.2772, 0.4576], ["O", 0.536, 0.9281, 0.8067], ["O", 0.6529, 0.1225, 0.7815], ["O", 0.2595, 0.5716, 0.6425], ["N", 0.1089, 0.6084, 0.7937], ["O", 0.1239, 0.1125, 0.449], ["Ga", 0.3908, 0.076, 0.7453], ["O", 0.0356, 0.5314, 0.6588], ["Ta", 0.3683, 0.7566, 0.7256], ["Ta", 0.7025, 0.9638, 0.7986], ["O", 0.3741, 0.8827, 0.4452], ["Ta", 0.5545, 0.3225, 0.8955], ["Ga", 0.7277, 0.2141, 0.6271], ["Ga", 0.9461, 0.1306, 0.7623], ["Ga", 0.8913, 0.4815, 0.6397], ["Ga", 0.5614, 0.3068, 0.5691], ["O", 0.8951, 0.391, 0.4455], ["O", 0.7452, 0.9309, 0.7401], ["N", 0.5715, 0.5789, 0.8076], ["Ga", 0.4475, 0.5498, 0.5277], ["O", 0.771, 0.7873, 0.8055], ["O", 0.2092, 0.9936, 0.9459], ["O", 0.241, 0.7299, 0.4863], ["N", 0.2044, 0.7238, 0.7131], ["O", 0.7554, 0.5337, 0.9426], ["O", 0.8686, 0.8679, 0.9829], ["O", 0.503, 0.4845, 0.914], ["Ga", 0.0886, 0.7364, 0.7569], ["O", 0.975, 0.0839, 0.8827], ["O", 0.5573, 0.2545, 0.6247], ["O", 0.8393, 0.2507, 0.7548], ["O", 0.433, 0.3102, 0.854], ["N", 0.3254, 0.0828, 0.6565], ["O", 0.572, 0.4758, 0.561], ["O", 0.6165, 0.3904, 0.74], ["Ga", 0.6137, 0.629, 0.9172], ["Ga", 0.6387, 0.7936, 0.519], ["O", 0.0445, 0.2116, 0.9639], ["Ga", 0.8998, 0.8824, 0.4993], ["O", 0.467, 0.2015, 0.538], ["O", 0.5809, 0.147, 0.8743], ["O", 0.352, 0.3548, 0.6627], ["Ga", 0.666, 0.5851, 0.5909], ["O", 0.3851, 0.859, 0.9803], ["O", 0.9084, 0.0503, 0.513], ["Ta", 0.736, 0.6219, 0.8022], ["Ta", 0.8451, 0.5018, 0.886], ["O", 0.9575, 0.7635, 0.723], ["O", 0.365, 0.4599, 0.7709], ["O", 0.4985, 0.7136, 0.5058], ["O", 0.7168, 0.1851, 0.6839], ["Ga", 0.4995, 0.0354, 0.5255], ["O", 0.3282, 0.4242, 0.5408], ["O", 0.6428, 0.6119, 0.4421], ["O", 0.0926, 0.9855, 0.5631], ["O", 0.8797, 0.3694, 0.9841], ["O", 0.8756, 0.8494, 0.5811], ["O", 0.8704, 0.3178, 0.633], ["O", 0.4222, 0.9869, 0.8936], ["O", 0.7542, 0.5101, 0.6692], ["O", 0.3725, 0.1105, 0.8044], ["O", 0.3896, 0.7791, 0.6595], ["O", 0.6725, 0.9881, 0.9508], ["N", 0.5277, 0.2297, 0.9476], ["Ta", 0.659, 0.6343, 0.6865], ["Ga", 0.063, 0.1182, 0.5293], ["O", 0.364, 0.3736, 0.9831], ["O", 0.0297, 0.0987, 0.6309], ["O", 0.1347, 0.9205, 0.6564], ["Ga", 0.9527, 0.6842, 0.5735], ["Ga", 0.1311, 0.675, 0.6614], ["Ta", 0.707, 0.9078, 0.6043], ["Ga", 0.5528, 0.0697, 0.9262], ["Ta", 0.1573, 0.0825, 0.6824], ["Ga", 0.3957, 0.6498, 0.6225], ["O", 0.9516, 0.8425, 0.868], ["O", 0.7678, 0.0619, 0.6069], ["O", 0.004, 0.9019, 0.4567], ["O", 0.1888, 0.2334, 0.8796], ["Ga", 0.3635, 0.5934, 0.9062], ["O", 0.1263, 0.3586, 0.607], ["O", 0.7142, 0.7695, 0.6624], ["Ga", 0.1004, 0.6431, 0.5004], ["Ta", 0.6775, 0.2341, 0.7361], ["O", 0.879, 0.9185, 0.6515]]}, "definitions": "The barrier for holes is the channel's valence edge less the insulator's, and that for electrons is the insulator's conduction edge less the channel's. By our own rule, the glass's valence edge passes over one filled level for every 20 anions, which in oxides usually puts it 0.2 to 0.7 eV under the highest, and with nitrogen can put it further. Its conduction edge passes over up to as many empty levels that are spread over fewer than ten atoms.", "run_times": ["r²SCAN and HSE06 on the channel's crystal in our DFT code (8 atoms): 40 s on 16 vCPUs (AMD EPYC).", "melt, quench and vibrations of the glass with PET-MAD, 6 runs (117 atoms): 1,691 to 1,988 s each on 4 vCPUs (AMD EPYC, Intel Xeon).", "r²SCAN relaxation of the glass in our DFT code, 6 runs (117 atoms): 135 to 713 s each on 16 vCPUs (AMD EPYC, Intel Xeon).", "levels of the glass in our DFT code, once with HSE06 and twice with dielectric-dependent PBE0, 6 runs (117 atoms): 462 to 620 s each on 16 vCPUs (AMD EPYC, Intel Xeon).", "melt and quench of the insulator on the channel with PET-MAD, 10 runs (239 atoms): 465 to 1,227 s each on 16 vCPUs (AMD EPYC, Intel Xeon).", "r²SCAN relaxation of the stack in our DFT code, 10 runs (239 atoms): 281 to 598 s each on 16 vCPUs (AMD EPYC, Intel Xeon)."]}